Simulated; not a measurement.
{"formula": "Sr2PdSnO6", "space_group": "P2_1/c", "property": "elastic stiffness", "method": {"name": "r²SCAN, from the stresses under strains of about 1% with the atoms relaxed, at 0 K", "program": "dft", "known_error": "In our tests of r²SCAN on semiconductors and insulators without moments, the bulk modulus was typically 6% from the measured one (167 crystals), and the shear modulus 4%, mostly too high (57)."}, "notes": ["The constants are the independent ones, in Voigt's notation, with x along a and y in the plane of a and b.", "The first three moduli are a polycrystal's, as Hill's means of Reuss's and Voigt's bounds, and they give the sound speeds and the Debye temperature. The hydrostatic bulk modulus is a single crystal's, in the limit of zero pressure. The minimum conductivity is Cahill's estimate of what vibrations alone would carry in the same solid fully disordered, at high temperature, and isn't the crystal's.", "An elastically stable crystal can still have unstable vibrations.", "The values leave out spin–orbit coupling.", "The remaining notes are on the crystal's structure and ground state.", "The gap of an oxide of Zn, Cd, In or tetravalent Sn in r²SCAN is often half the real one."], "structure": {"cell": {"a": 5.669, "b": 5.641, "c": 9.771, "beta": 125.28}, "sites": [["Sr", "4e", 0.2433, 0.0301, 0.7491], ["Pd", "2a", 0, 0, 0], ["Sn", "2d", 0.5, 0, 0.5], ["O", "4e", 0.1774, 0.2188, 0.4631], ["O", "4e", 0.2432, 0.715, 0.4626], ["O", "4e", 0.318, 0.0104, 0.2476]], "relaxed_in": "r²SCAN", "starting_structure": "a calculated one from the Alexandria database"}, "values": {"bulk_modulus_GPa": 159, "shear_modulus_GPa": 72.2, "young_modulus_GPa": 188, "poisson_ratio": 0.3, "elastically_stable": true, "elastic_constants_GPa": {"C11": 247, "C12": 123, "C13": 123, "C22": 242, "C23": 91.8, "C33": 271, "C44": 77.4, "C55": 72.8, "C66": 73.5, "C15": -6.1, "C25": -4.5, "C35": 9.3, "C46": -3.8}, "density_g_per_cm3": 6.46, "hydrostatic_bulk_modulus_GPa": 159, "bulk_modulus_bounds_GPa": [159, 160], "shear_modulus_bounds_GPa": [71.4, 72.9], "universal_anisotropy_index": 0.11, "bulk_over_shear_modulus": 2.21, "young_moduli_along_x_y_z_GPa": [160, 177, 202], "linear_compressibilities_along_x_y_z_per_TPa": [1.82, 2.44, 2.04], "longitudinal_sound_speed_km_per_s": 6.29, "transverse_sound_speed_km_per_s": 3.34, "mean_sound_speed_km_per_s": 3.73, "debye_temperature_K": 476, "minimum_lattice_thermal_conductivity_W_per_m_K": 1.3}, "ground_state": {"method": "r²SCAN", "program": "dft", "energy_above_hull_meV_per_atom": 31, "magnetic_order": "none"}, "run_times": {"this_property": ["r²SCAN relaxation in a fixed cell for the elastic constants, 9 runs (20 atoms, 216 k-points): from 15 s (1 step) to 50 s (4 steps) on 16 vCPUs (AMD EPYC), summing to 5.1 min.", "r²SCAN single point for the elastic constants (20 atoms, 216 k-points): 13 s on 16 vCPUs (AMD EPYC).", "Together these used 85 vCPU-minutes."]}}